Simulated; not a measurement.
{"formula": "C6H18N2O10Te2V2", "space_group": "P2_1/c", "property": "spin–orbit splittings at the band edges", "method": {"name": "r²SCAN with spin–orbit coupling", "program": "dft", "known_error": "In our tests on 11 semiconductors with no atom heavier than tellurium, r²SCAN's split-off energies were typically 5% under the measured ones (in Carrier and Wei, arXiv:cond-mat/0403409), while its gaps are usually too narrow, and its spin splittings have had only one test against measurement (Sakano et al., arXiv:1205.3005)."}, "notes": ["The bands, and so the gap, were made self-consistent with spin–orbit coupling, with no atom moved.", "The crystal has an inversion, which with time reversal keeps every level twofold, so no band's spins are split.", "Coordinates of k are in the reciprocal axes of the conventional cell.", "The remaining notes are on the crystal's structure and ground state.", "Another structure of this formula may hold other molecules, as an isomer does, and then isn't a form of the same compound.", "In our tests on oxides, the gap in r²SCAN with a U missed measured ones by 0.5 eV on average, and was about as often too wide as too narrow."], "values": {"r²SCAN_gap_without_the_coupling_eV": 3.24, "r²SCAN_gap_with_the_coupling_eV": 3.22, "valence_top_at": "Γ", "conduction_bottom_at": "near k = (0.5, 0.5, −0.08)", "valence_spin_splitting_meV": 0, "valence_spin_splitting_coefficient_α_eV_Å": 0, "conduction_spin_splitting_meV": 0, "conduction_spin_splitting_coefficient_α_eV_Å": 0}, "structure": {"cell": {"a": 13.027, "b": 5.136, "c": 11.153, "beta": 92.46}, "sites": [["N", "4e", 0.2319, 0.2476, 0.3491], ["H", "4e", 0.0265, 0.6593, 0.1361], ["H", "4e", 0.0412, 0.0825, 0.8008], ["H", "4e", 0.0492, 0.2334, 0.0663], ["H", "4e", 0.117, 0.5277, 0.5079], ["H", "4e", 0.1272, -0.0158, 0.2738], ["H", "4e", 0.1465, 0.5389, 0.9321], ["H", "4e", 0.2256, 0.1228, 0.778], ["H", "4e", 0.2541, 0.1567, 0.9275], ["H", "4e", 0.289, 0.1155, 0.33], ["V", "4e", 0.3352, 0.6652, 0.123], ["C", "4e", 0.0444, 0.2265, 0.8736], ["C", "4e", 0.0465, 0.0878, 0.9943], ["C", "4e", 0.1352, 0.0956, 0.357], ["O", "4e", 0.2246, 0.5167, 0.1277], ["O", "4e", 0.3245, 0.5623, 0.5445], ["O", "4e", 0.34, 0.688, 0.7818], ["O", "4e", 0.3982, 0.0185, 0.4902], ["O", "4e", 0.4625, 0.5101, 0.2023], ["Te", "4e", 0.4595, 0.7323, 0.8847]], "relaxed_in": "r²SCAN+U+rVV10 (U = 1 eV on V)", "starting_structure": "a measured one from the Crystallography Open Database"}, "ground_state": {"method": "r²SCAN+U+rVV10", "program": "dft", "energy_above_hull_meV_per_atom": 162, "magnetic_order": "none"}, "notes_on_the_results": {"notes": ["Without the coupling, neither edge is a threefold level that lies clear of the other bands, so no split-off energy is given.", "The remaining notes are on the crystal's structure and ground state.", "Another structure of this formula, a measured one (COD 4507748) in space group P2_1/c too but with its atoms arranged differently, lies 45 meV per atom above the crystal."]}, "run_times": {"this_property": ["r²SCAN single point, 2 runs (80 atoms): 10 s (12 k-points) and 27 s (60 k-points) on 16 vCPUs (Intel Xeon).", "r²SCAN single point with band energies, 2 runs (80 atoms, 12 k-points): 10 s (bands at 15 k-points) and 32 s (bands at 42 k-points) on 16 vCPUs.", "r²SCAN+SOC single point with band energies (80 atoms, 12 k-points, with a search for the band edges over many further k-points): 74 s on 16 vCPUs (Intel Xeon).", "Together these used 41 vCPU-minutes."]}}